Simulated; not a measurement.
{"formula": "LaZnBiO", "space_group": "P4/nmm", "property": "refractive index and optical absorption", "method": {"name": "r²SCAN by independent particles, moved to HSE06's gap, without excitons, local fields, phonons or spin–orbit coupling", "program": "dft", "known_error": "In our test on PbTe, whose gap spin–orbit coupling nearly closes, this method falsely made it a solar cell of 28% efficiency."}, "notes": ["The onsets share the error of HSE06's gap. In our tests on 56 compounds of Tl, Pb or Bi, HSE06 without spin–orbit coupling missed the measured gap by 0.5 eV on average, and was usually too wide.", "The remaining notes are on the crystal's structure and ground state.", "Without spin–orbit coupling, the gap in r²SCAN of a compound of Pb, Bi or Po can be far wider than the real one, as it is in PbTe and Bi₂Te₃.", "With spin–orbit coupling a gap in r²SCAN is usually too narrow, so it needn't be nearer the real one than the gap without."], "caution": "Some of these results are doubtful; see the notes after them.", "values": {"refractive_index_at_long_wavelengths": 3.44, "electronic_permittivity": 11.9, "refractive_index_at_589_nm": 4.37, "refractive_index_at_589_nm_by_polarisation": {"across c": 4.58, "along c": 3.95}, "birefringence_at_long_wavelengths": 0.205, "birefringence_at_589_nm": 0.626, "abbe_number": null, "onset_of_direct_absorption_at_1_per_μm_eV": 1.86, "onset_above_band_gap_eV": 1.3, "onset_of_direct_absorption_at_10_per_μm_eV": 2.04, "direct_absorption_at_589_nm_per_μm": 11, "efficiency_of_an_ideal_solar_cell_0.5_μm_thick_by_direct_absorption_percent": 5.1}, "structure": {"origin_choice": 2, "cell": {"a": 4.274, "c": 9.781}, "sites": [["La", "2c", 0.25, 0.25, 0.3839], ["Zn", "2a", 0.75, 0.25, 0], ["Bi", "2c", 0.25, 0.25, 0.8168], ["O", "2b", 0.75, 0.25, 0.5]], "relaxed_in": "r²SCAN", "starting_structure": "a calculated one from the Alexandria database"}, "ground_state": {"method": "r²SCAN", "program": "dft", "energy_above_hull_meV_per_atom": 7, "magnetic_order": "none"}, "notes_on_the_results": {"notes": ["Spin–orbit coupling takes much of HSE06's gap, so this spectrum, which lacks it, may be far from the real one.", "Every transition is moved up by 0.35 eV, which makes the least direct gap 0.56 eV, as in HSE06. That is also its band gap.", "The transition across r²SCAN's least direct gap, at Γ, is forbidden or nearly so: its Kane energy 2|p|²/m is under 0.01 eV. The first transition at that point whose mean Kane energy is 1 eV or more lies 1.36 eV higher.", "Direct absorption that is under 1 per μm, but can still matter in a thick piece, begins at the least direct gap of 0.56 eV.", "Some polarisation reaches 1 per μm at 1.85 eV, and at 2.14 eV all of them do, a spread of 0.29 eV. By axis, it is first reached at 1.85 eV across c and 2.14 eV along c.", "Up to 8 eV, the mean ε₂, smoothed, has peaks of 19 at 3.0 eV, 26 at 3.7 eV and 5.9 at 6.4 eV.", "Light of 589 nm lies above the direct gap, so the index there is the real part of a complex one, which we haven't tested and which can change fast with the wavelength. The mean index rises by 0.3993 from 656 to 486 nm, for an Abbe number of 8.4, which doesn't count, since the crystal absorbs at or near those wavelengths.", "Sunlight (AM1.5G) offers 64.4 mA/cm² above the band gap of 0.56 eV, of which a film 500 nm thick on a mirror, with no reflection at its front, absorbs 21.0. With only the radiative loss of a perfect absorber with that gap, a film's efficiency would be 5.1%. That is as uncertain as the absorption near the edge.", "The shift exceeds the gap that it corrects, so the strength of the absorption near the edge is uncertain. If p, d or f levels of Bi form a band edge, spin–orbit coupling mixes them, which can brighten a weak or forbidden transition, though not one that parity forbids, and can shrink the spread between polarisations. r²SCAN misplaces the f levels of La, so the transitions from or to them are unreliable.", "Spin–orbit coupling, which is left out, leaves little or no band gap, and may move the onsets too. A solar cell's efficiency could be far from this one."]}, "run_times": {"this_property": ["HSE06 single point with band energies, 7 runs (8 atoms, 147 k-points): from 33 s (bands at 1 k-point) to 44 s (bands at 5 k-points) on 16 vCPUs (AMD EPYC), summing to 4.5 min.", "r²SCAN single point with independent-particle optics, 2 runs (8 atoms, 192 k-points): 11 s (1 k-point for the optics, 35 empty bands) and 5.7 min (58 empty bands) on 4 vCPUs (AMD EPYC).", "Together these used 96 vCPU-minutes."]}}